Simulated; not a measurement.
{"series": "Crystals of M(C5Me5)(cod) (C5Me5 is Cc1c(C)c(C)[c-](C)c1C; cod is C1CC=CCCC=C1)", "what_changes": "the metal M, or the crystal's form", "about": "These values are gathered from the members' own records, and the series may have further members that aren't given here. A pair of members is compared in the methods that have both. The methods disagree on it if two put it in opposite orders, each by more than any stated margin, and it's otherwise too close to tell if one is within that margin. Signs are counted likewise. A percentage is null where the mean size is within the margin. Agreement between methods doesn't show that they're right.", "quantities": [{"quantity": "the static energy of sublimation, in kJ/mol", "methods_and_checks": ["Plane-wave PAW DFT in VASP 6.6.1, at 520 eV, without spin–orbit coupling. rev-vdW-DF2 relaxed the crystal, with its cell and in its starting symmetry unless a mode at Γ proved clearly unstable, and the free molecule. r²SCAN-D4, r²SCAN+rVV10 and, in all but the dearest crystals, PBE0-D4 are single points on those structures. The compound is taken to stay this crystal and to evaporate whole: melting, other crystal forms, the loss of a ligand and decomposition weren't calculated, so a value doesn't show that it can be sublimed. In a check against measurements, rev-vdW-DF2 met our marks for enthalpies and temperatures, but missed our mark for changes between like compounds. They're mostly halides, carbonyls, cyclopentadienyls and β-diketonates, with no amide or alkoxide. Some vibrations, single points and gases' shapes were redone after its first scores. On 69 measured crystals the enthalpy's mean error was 13% in rev-vdW-DF2, 13% in r²SCAN-D4, 19% in r²SCAN+rVV10 and 11% in PBE0-D4, with biases of +8%, +3%, +17% and +3%. Part of that is the measurements', as two of one compound differ by 13% on average, in the 39 that have several. In rev-vdW-DF2 the change between 92 like pairs was off by 14 kJ/mol (81% of its mean size), with the right sign in 40 of the 53 changes of 10 kJ/mol or more. On 29, the kelvins at which a measured pressure is reached were off by 8%, 12%, 8% and 12%, in that order of methods, and the pressures by a mean 1.0, 1.6, 1.0 and 1.7 powers of ten. For the 16 metal-organics, hypothetical packings included, log10 of the calculated pressure over the measured one averaged +1.2, +1.9, +0.1 and +2.4, and 9 M(acac)3's entropies of sublimation were 12 to 20% too high, which r²SCAN+rVV10's high enthalpies offset. Hypothetical packings were off by 24% in 25 enthalpies and 15% in 6 temperatures, in rev-vdW-DF2. The worst temperature, ZrBr4's, was off by -44%."], "members": [{"member": "Co(C5Me5)(cod) in P2_1/c, COD 7107159", "rev-vdW-DF2": 111.0, "r²SCAN-D4": 99.0, "r²SCAN+rVV10": 115.8, "PBE0-D4": 92.7}, {"member": "Rh(C5Me5)(cod) in P2_1/c, hypothetical, packed as its analogue in COD 7107159", "note": "Free Rh(C5Me5)(cod) has 1 mode under 15 cm⁻¹ in size. Unless it's only a group's turning, such a mode swings too far in the harmonic model, and each may overstate the pressure two to four times.", "rev-vdW-DF2": 111.7, "r²SCAN-D4": 101.9, "r²SCAN+rVV10": 117.0, "PBE0-D4": 96.9}, {"member": "Ir(C5Me5)(cod) in P2_1/c, hypothetical, packed as its analogue in COD 7107159", "note": "Free Ir(C5Me5)(cod) has 1 mode under 15 cm⁻¹ in size. Unless it's only a group's turning, such a mode swings too far in the harmonic model, and each may overstate the pressure two to four times.", "rev-vdW-DF2": 112.6, "r²SCAN-D4": 102.6, "r²SCAN+rVV10": 117.8, "PBE0-D4": 98.2}], "agreement": {"margin": 2.0, "all methods": {"on_each_member's_sign": {"agree": 3, "disagree": 0}, "on_each_pair's_order": {"agree": 0, "disagree": 0, "too_close_to_tell": 3}}, "r²SCAN-D4 against rev-vdW-DF2": {"on_each_member's_sign": {"agree": 3, "disagree": 0}, "on_each_pair's_order": {"agree": 0, "disagree": 0, "too_close_to_tell": 3}, "mean_difference": -10.6, "mean_absolute_difference_as_percent_of_the_mean_size": 9.5, "mean_absolute_difference_in_changes_between_members_as_percent_of_their_mean_size": null}, "r²SCAN+rVV10 against rev-vdW-DF2": {"on_each_member's_sign": {"agree": 3, "disagree": 0}, "on_each_pair's_order": {"agree": 0, "disagree": 0, "too_close_to_tell": 3}, "mean_difference": 5.1, "mean_absolute_difference_as_percent_of_the_mean_size": 4.6, "mean_absolute_difference_in_changes_between_members_as_percent_of_their_mean_size": null}, "PBE0-D4 against rev-vdW-DF2": {"on_each_member's_sign": {"agree": 3, "disagree": 0}, "on_each_pair's_order": {"agree": 0, "disagree": 0, "too_close_to_tell": 3}, "mean_difference": -15.8, "mean_absolute_difference_as_percent_of_the_mean_size": 14.2, "mean_absolute_difference_in_changes_between_members_as_percent_of_their_mean_size": null}}}, {"quantity": "the temperature at which the crystal's vapour pressure is 133 Pa, in K", "methods_and_checks": ["Plane-wave PAW DFT in VASP 6.6.1, at 520 eV, without spin–orbit coupling. rev-vdW-DF2 relaxed the crystal, with its cell and in its starting symmetry unless a mode at Γ proved clearly unstable, and the free molecule. r²SCAN-D4, r²SCAN+rVV10 and, in all but the dearest crystals, PBE0-D4 are single points on those structures. The compound is taken to stay this crystal and to evaporate whole: melting, other crystal forms, the loss of a ligand and decomposition weren't calculated, so a value doesn't show that it can be sublimed. Every method shares rev-vdW-DF2's harmonic vibrations. The crystal has no thermal expansion or disorder, which overstates the entropy of sublimation and the pressure. The gas is ideal, with one conformer and any mirror image. Above its melting point the real pressure is the liquid's, which is lower. In a check against measurements, rev-vdW-DF2 met our marks for enthalpies and temperatures, but missed our mark for changes between like compounds. They're mostly halides, carbonyls, cyclopentadienyls and β-diketonates, with no amide or alkoxide. Some vibrations, single points and gases' shapes were redone after its first scores. On 69 measured crystals the enthalpy's mean error was 13% in rev-vdW-DF2, 13% in r²SCAN-D4, 19% in r²SCAN+rVV10 and 11% in PBE0-D4, with biases of +8%, +3%, +17% and +3%. Part of that is the measurements', as two of one compound differ by 13% on average, in the 39 that have several. In rev-vdW-DF2 the change between 92 like pairs was off by 14 kJ/mol (81% of its mean size), with the right sign in 40 of the 53 changes of 10 kJ/mol or more. On 29, the kelvins at which a measured pressure is reached were off by 8%, 12%, 8% and 12%, in that order of methods, and the pressures by a mean 1.0, 1.6, 1.0 and 1.7 powers of ten. For the 16 metal-organics, hypothetical packings included, log10 of the calculated pressure over the measured one averaged +1.2, +1.9, +0.1 and +2.4, and 9 M(acac)3's entropies of sublimation were 12 to 20% too high, which r²SCAN+rVV10's high enthalpies offset. Hypothetical packings were off by 24% in 25 enthalpies and 15% in 6 temperatures, in rev-vdW-DF2. The worst temperature, ZrBr4's, was off by -44%."], "members": [{"member": "Rh(C5Me5)(cod) in P2_1/c, hypothetical, packed as its analogue in COD 7107159", "note": "Free Rh(C5Me5)(cod) has 1 mode under 15 cm⁻¹ in size. Unless it's only a group's turning, such a mode swings too far in the harmonic model, and each may overstate the pressure two to four times.", "rev-vdW-DF2": 391.0, "r²SCAN-D4": 355.0, "r²SCAN+rVV10": 410.0, "PBE0-D4": 336.0}, {"member": "Ir(C5Me5)(cod) in P2_1/c, hypothetical, packed as its analogue in COD 7107159", "note": "Free Ir(C5Me5)(cod) has 1 mode under 15 cm⁻¹ in size. Unless it's only a group's turning, such a mode swings too far in the harmonic model, and each may overstate the pressure two to four times.", "rev-vdW-DF2": 392.0, "r²SCAN-D4": 355.0, "r²SCAN+rVV10": 411.0, "PBE0-D4": 339.0}], "agreement": {"margin": 5.0, "all methods": {"on_each_member's_sign": {"agree": 2, "disagree": 0}, "on_each_pair's_order": {"agree": 0, "disagree": 0, "too_close_to_tell": 1}}, "r²SCAN-D4 against rev-vdW-DF2": {"on_each_member's_sign": {"agree": 2, "disagree": 0}, "on_each_pair's_order": {"agree": 0, "disagree": 0, "too_close_to_tell": 1}, "mean_difference": -36.5, "mean_absolute_difference_as_percent_of_the_mean_size": 9.3, "mean_absolute_difference_in_changes_between_members_as_percent_of_their_mean_size": null}, "r²SCAN+rVV10 against rev-vdW-DF2": {"on_each_member's_sign": {"agree": 2, "disagree": 0}, "on_each_pair's_order": {"agree": 0, "disagree": 0, "too_close_to_tell": 1}, "mean_difference": 19.0, "mean_absolute_difference_as_percent_of_the_mean_size": 4.9, "mean_absolute_difference_in_changes_between_members_as_percent_of_their_mean_size": null}, "PBE0-D4 against rev-vdW-DF2": {"on_each_member's_sign": {"agree": 2, "disagree": 0}, "on_each_pair's_order": {"agree": 0, "disagree": 0, "too_close_to_tell": 1}, "mean_difference": -54.0, "mean_absolute_difference_as_percent_of_the_mean_size": 13.8, "mean_absolute_difference_in_changes_between_members_as_percent_of_their_mean_size": null}}}]}